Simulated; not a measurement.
{"formula": "AgCl", "space_group": "Fm-3m", "property": "dielectric response", "method": {"name": "r²SCAN perturbation theory, at 0 K", "program": "our DFT code", "known_error": "In our tests against measurements, in r²SCAN, electronic permittivities under 5, in transition metals' compounds, were typically 10% off (4 crystals), and static ones under 20 were 4% off (85, mostly measured at room temperature)."}, "notes": ["In our tests on crystals that have gaps under 1.5 eV and no Pb or Bi, the electronic permittivity was up to 40% off.", "The indices and the reflectance, at normal incidence, hold well below the gap and above the vibrations, and the polarisability is by Clausius and Mossotti's relation.", "The listed frequencies are harmonic, at Γ and transverse, with each degenerate set given once. Stability away from Γ wasn't calculated.", "The remaining notes are on the crystal's structure and ground state.", "r²SCAN puts Cu's and Ag's filled d levels too high, so such a compound's gap is typically 1 to 2 eV too narrow, and can close."], "caution": "The crystal's structure or ground state is in some doubt; see the notes after the results.", "structure": {"cell": {"a": 5.545}, "sites": [["Ag", "4a", 0, 0, 0], ["Cl", "4b", 0.5, 0.5, 0.5]], "relaxed_in": "r²SCAN", "starting_structure": "a calculated one from the Materials Project"}, "values": {"static_permittivity": 11.0, "electronic_permittivity": 4.52, "ionic_permittivity": 6.44, "refractive_index": 2.13, "principal_refractive_indices": [2.127, 2.127, 2.127], "birefringence": 0.0, "reflectance_below_the_gap": 0.13, "electronic_polarisability_Å3_per_formula_unit": 5.5, "static_permittivity_tensor": [[11.0, 0, 0], [0, 11.0, 0], [0, 0, 11.0]], "electronic_permittivity_tensor": [[4.52, 0, 0], [0, 4.52, 0], [0, 0, 4.52]], "born_charges_e": [{"site": "Ag", "mean": 1.41}, {"site": "Cl", "mean": -1.41}], "infrared_active_frequencies_cm-1": [115], "permittivity_that_each_adds": [6.44], "other_optical_frequencies_cm-1": [], "highest_polar_longitudinal_frequency_cm-1": 179}, "measured": ["The measured highest zone-centre phonon that isn't an LO mode is 119 cm⁻¹, at 25 K, from reflection spectra, on a bulk crystal (Strimer and co-authors).", "The measured static permittivity is 9.55, at 2 K (quoted on the web site ucl.ac.uk).", "Another published value of the static permittivity is 11.15, at room temperature (quoted by Young and Frederikse, Journal of Physical and Chemical Reference Data, 1973).", "The measured electronic permittivity is 4 (quoted by Lorin et al., arXiv:2009.08699, 2020).", "The measured refractive index is 1.978, for light of 10.5 μm, at 23.9 °C (quoted by Ballard et al., University of Michigan Report 2389-11-S, 1959).", "A measured frequency includes anharmonicity, which a harmonic one leaves out, and a mode that the measurement doesn't see can lie higher.", "A static permittivity can change greatly with temperature where a phonon is soft.", "An index that is measured with visible or near-infrared light lies above its long-wavelength limit, and the more so the nearer the light is to the gap.", "Measured: electronic permittivity 4 (table mostly at 300 K).", "Measured: electronic permittivity 4 (square of refractive index).", "Measured: electronic permittivity 4.", "Measured: highest zone-centre phonon 105 cm⁻¹ (290 K, far-infrared reflection).", "Measured: refractive index 2.071 (chlorargyrite, at 589 nm).", "Measured: refractive index 2.07 (chlorargyrite, at 589 nm, cubic).", "Measured: refractive index 2.07 (printed as n_e).", "Measured: static permittivity 11.15 (298 K).", "Measured: static permittivity 11.2 (298 K, at 1 MHz).", "Measured: static permittivity 11.14 (low frequency (e.g. 60 Hz or 1 kHz)).", "Measured: zone-centre LO phonon 196 cm⁻¹ (NaCl type).", "Measured: zone-centre LO phonon 24 meV.", "Measured: zone-centre LO phonon 197 cm⁻¹."], "ground_state": {"method": "r²SCAN", "program": "our DFT code", "energy_above_hull_meV_per_atom": 0, "magnetic_order": "none"}, "notes_on_the_results": {"notes": ["The ions' part of the static permittivity comes from the vibration at 115 cm⁻¹, whose kinetic energy is 75% Cl and 25% Ag.", "The structure's symmetry forbids piezoelectricity.", "The remaining notes are on the crystal's structure and ground state.", "The crystal's relaxation began in space group P2_1/m with 4 atoms in the primitive cell, and ended within 0.03 Å of the higher symmetry of space group Fm-3m.", "Only estimates put some other structures of this formula higher, so one may still be lower. They rest partly on a stored DFT result in VASP's r²SCAN+rVV10, shifted by a fit to the scale of our DFT code's r²SCAN, and partly on structures that a learned potential relaxed, and DFT didn't."]}, "run_times": {"this_property": ["Our DFT code, r²SCAN DFPT Γ-point phonons, permittivity and Born charges with their ground state (2 atoms, 6×6×6 k-mesh, further k-points of its own for the field's response): 10 s on 4 vCPUs (Intel Xeon)."]}}